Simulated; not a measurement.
{"formula": "SiO2", "space_group": "C222_1", "property": "Bader charges", "method": {"name": "r²SCAN, with Bader's analysis of the density", "program": "our DFT code", "known_error": "In our tests on over 100 crystals, our DFT code's and VASP's mean charges of an element differed by 0.01 e in the median, and by about 0.3 e at most, in perchlorates, where our DFT code's match a calculation with all the electrons."}, "notes": ["A Bader charge is not an oxidation state: in a salt it's usually smaller, and in an alloy it also counts how the atoms share the space.", "Our own script averages the atoms' charges, and gives any maximum of the density on a bond between two like atoms of a non-metal or metalloid to those atoms.", "The remaining notes are on the crystal's structure and ground state.", "The gap in r²SCAN is typically 20 to 30% too narrow, by our tests."], "caution": "The crystal's structure or ground state is in some doubt; see the notes after the results.", "structure": {"cell": {"a": 4.932, "b": 8.827, "c": 8.202}, "sites": [["Si", "8c", 0.0914, 0.1639, 0.0628], ["O", "4a", 0.1912, 0, 0], ["O", "4b", 0, 0.1544, 0.25], ["O", "8c", 0.1593, 0.2187, 0.549]], "relaxed_in": "r²SCAN", "starting_structure": "a calculated one from the Materials Project"}, "values": {"mean_charges_e": {"Si": 3.37, "O": -1.69}, "mean_basin_volumes_Å3": {"Si": 2.7, "O": 19.0}}, "ground_state": {"method": "r²SCAN", "program": "our DFT code", "energy_above_hull_meV_per_atom": 9, "magnetic_order": "none"}, "notes_on_the_results": {"notes": ["The basins leave out 9% of the cell, where the density is under 0.001 electrons per bohr³.", "The remaining notes are on the crystal's structure and ground state.", "The crystal's relaxation moved far from the starting structure.", "The crystal lies 9 meV per atom above another structure of this formula, a measured one (COD 9005017) in space group P3_221."]}, "run_times": {"this_property": ["Our DFT code, r²SCAN single point with Bader charges (12 atoms, 240 k-points): 21 s on 4 vCPUs (AMD EPYC)."]}}